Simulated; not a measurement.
{"title": "Diffusion of Sb through hexagonal VN, by N vacancies", "series": ["Guests in hexagonal VN, on the N site", "Sb in conducting nitrides, on a non-metal's site"], "method": "Plane-wave PAW DFT in our DFT code, in a neutral periodic cell of the ideal crystal, of fixed size, at 0 K, with no zero-point energy or spin–orbit coupling. The learned potential PET-OMat-S 1.0 proposed starting structures, and gives none of the values. r²SCAN relaxed them with quicker settings: a 2×2×2 k-mesh, a smearing of 0.2 eV, coarser grids, larger cores for a host's late metals, and plane waves that fade out around 390 eV. r²SCAN's energies are single points at those structures, on a 6×6×6 mesh (interpolated from a coarser one) with that cutoff at 510 eV and a search for lower electronic and magnetic states, and are extrapolated from a smearing of 0.1 eV to none. PBEsol, RPBE and optB86b-vdW gave single points on the coarse mesh, with spin only where r²SCAN has moments and with those structures stretched to each one's own lattice, and take r²SCAN's correction for the mesh. As a second code, VASP repeated r²SCAN's single points on the coarse mesh, at 600 eV and with its own PAW datasets, and takes the same correction. It's left out where its run seems to have lost the guest's moment, or didn't converge.", "search": "The potential found 8 forms and tried 27 paths between them. r²SCAN then made 7 relaxations, screened the saddles that could matter by single points, and made 5 climbing-image elastic bands, from bent starts. No saddle's vibrations were calculated. The search allows one vacancy, within 4.8 Å of the guest, and at most one host atom on a wrong site, so it leaves out clusters of vacancies. This is diffusion through the perfect lattice, while in a real film grain boundaries are often much faster.", "definitions": "The migration barrier is the highest saddle of the lowest path found on which the guest can travel without end, over the defect's lowest form. The pair has to travel as a whole, so the vacancy must also get round the guest, or leave it and come back. A binding energy is positive where the two attract. The activation energies are the highest saddle over the lone guest on its site, with and without the cost of making the vacancy, and hold at low temperature while few guests are paired. But where a vacancy costs less than the binding energy, most guests on these sites are paired in equilibrium, so the one with equilibrium vacancies counts from the pair, and equals the migration barrier. Clusters aren't allowed for. A guest that prefers another sort of site has to pay that difference too. A removed host atom goes to a reservoir at either of two limits. Each is where the host meets that pure element (body-centred cubic V; N₂ gas) or, if that comes first, where the other element's vacancies cost nothing. Each method has its own limits, which are named as in r²SCAN. These are outer bounds, which ignore antisites, the host's other compounds and any that the guest would form. A relaxation volume is by how much the defect would swell the crystal at a fixed shape (which the bulk modulus also assumes), and directions are on the conventional cell's three axes.", "known_errors": "Against measurements, the main method's activation energies with equilibrium vacancies, taken at a pure element's chemical potential or midway between the two and not at these records' narrower limits, were 51% off on average (2.25 eV, and at worst 101% too high, for Mo in MoSi₂) for 10 cases in TiC, ZrC, NbC, NiAl, MoSi₂, TiSi₂, CoSi₂ and TiN, and 9 were too high. That misses our mark for the values. The other functionals erred alike. The cell's size and the search's limits explain a part. The rest, which wasn't tested, is probably that real samples are off stoichiometry, and diffuse by clusters of defects or along boundaries. So diffusion in a real film may be many decades faster. The barrier wasn't checked apart from the other terms. In tests, a final mesh 1.6 times as dense moved 9 barriers by 0.01 eV on average (0.4% of their size, and 0.03 eV at most), and 21 vacancies' formation energies by 0.03 eV on average (1.4% of their size, and 0.13 eV at most). Cells of twice the size moved 14 barriers by 0.09 eV on average (3.0% of their size, and 0.39 eV at most), and 12 vacancies' formation energies by 0.07 eV on average (2.3% of their size, and 0.29 eV at most). VASP in our DFT code's place moved 7 barriers by 0.01 eV on average (0.3% of their size, and 0.02 eV at most), and 4 vacancies' formation energies by 0.01 eV on average (0.3% of their size, and 0.02 eV at most). The search can miss a lower path or form. Of 53 routes that a test searched again, twice as hard and with other potentials, 4 ended with a saddle or a resting form over 0.1 eV lower, and 2 with one that much higher, by up to 23% of the barrier. Binding energies are less sure in proportion. The denser mesh moved 7 of them by 0.03 eV on average (9% of their size, and 0.06 eV at most), and the larger cells moved 10 by 0.04 eV (10%, and 0.14 eV at most).", "doubts": ["Some of these results are doubtful; see the notes after them."], "host": {"name": "hexagonal VN", "structure": "WC type", "space_group": "P-6m2 (187)", "r²SCAN lattice constants, Å": [2.728, 2.728, 2.633], "r²SCAN bulk modulus, GPa": 359, "supercell": "128 sites, at least 10.53 Å from their images", "formation energy, eV per atom": {"r²SCAN": -1.35, "PBEsol": -1.38, "RPBE": -0.97, "optB86b-vdW": -1.37, "r²SCAN in VASP": -1.36}, "r²SCAN mean Bader charges, e": {"V": 1.49, "N": -1.49}, "r²SCAN chemical potentials, in eV from the pure elements'": {"V-rich": {"V": 0.0, "N": -2.71}, "N-rich": {"V": -2.71, "N": 0.0}}}, "values": {"migration barrier, eV": {"r²SCAN": 4.34, "PBEsol": 4.17, "RPBE": 3.96, "optB86b-vdW": 4.11, "r²SCAN in VASP": 4.35}, "vacancy's formation energy, eV": {"against pure N": {"r²SCAN": 3.87, "PBEsol": 3.91, "RPBE": 2.97, "optB86b-vdW": 3.9, "r²SCAN in VASP": 3.87}, "V-rich": {"r²SCAN": 1.16, "PBEsol": 1.15, "RPBE": 1.02, "optB86b-vdW": 1.16, "r²SCAN in VASP": 1.15}, "N-rich": {"r²SCAN": 3.87, "PBEsol": 3.91, "RPBE": 2.97, "optB86b-vdW": 3.9, "r²SCAN in VASP": 3.87}}, "activation energy with equilibrium vacancies, eV": {"V-rich": {"r²SCAN": 4.63, "PBEsol": 4.58, "RPBE": 4.21, "optB86b-vdW": 4.5, "r²SCAN in VASP": 4.63}, "N-rich": {"r²SCAN": 7.34, "PBEsol": 7.33, "RPBE": 6.15, "optB86b-vdW": 7.24, "r²SCAN in VASP": 7.36}}, "binding energy of the lowest pair, eV": {"r²SCAN": 0.87, "PBEsol": 0.75, "RPBE": 0.78, "optB86b-vdW": 0.76, "r²SCAN in VASP": 0.87}, "activation energy at a fixed concentration of vacancies, eV": {"r²SCAN": 3.48, "PBEsol": 3.42, "RPBE": 3.18, "optB86b-vdW": 3.34, "r²SCAN in VASP": 3.48}, "r²SCAN binding energy of a pair 4.72 Å apart, partly with the quicker settings, eV": 0.13, "the path's highest hop that moves the guest": {"in which": "the guest moves 2.51 Å", "its top over the lowest pair, eV": {"r²SCAN": 3.18, "PBEsol": 3.18, "RPBE": 2.96, "optB86b-vdW": 3.11, "r²SCAN in VASP": 3.18}}, "directions": "That barrier is for travel within the (0 0 1) plane or any equivalent. A vacancy that goes further than 4.8 Å from the guest wasn't tried, and might open more directions at that barrier.", "migration barrier in all three dimensions (an upper bound), eV": {"r²SCAN": 4.6, "PBEsol": 4.61, "RPBE": 4.15, "optB86b-vdW": 4.46, "r²SCAN in VASP": 4.6}, "agreement": "r²SCAN, PBEsol, RPBE and optB86b-vdW put the migration barrier from 3.96 to 4.34 eV, a spread of 9% of r²SCAN's value."}, "rates": {"about": "Each is log₁₀ of a rate in s⁻¹, as ν exp(−E/kT) with that functional's energy. ν is 14 THz, the frequency in a sine-shaped well of the limiting hop's r²SCAN height, length and mass. That leaves out the entropy and the number of equivalent hops, which can add two or more decades, and an error of 0.1 eV is 0.75 decades at 400 °C.", "one pair's passages over the highest saddle": {"100 °C": {"r²SCAN": -45.5, "PBEsol": -43.2, "RPBE": -40.4, "optB86b-vdW": -42.3}, "400 °C": {"r²SCAN": -19.4, "PBEsol": -18.1, "RPBE": -16.5, "optB86b-vdW": -17.6}, "800 °C": {"r²SCAN": -7.3, "PBEsol": -6.5, "RPBE": -5.5, "optB86b-vdW": -6.1}}}, "the lowest form, in r²SCAN": {"form": "The guest is on a site of N, 0.19 Å from its centre. Empty site: N (2.4 Å from the guest).", "guest's nearest atoms' distances, Å": {"V": [2.3, 2.3, 2.3, 2.36, 2.36, 2.36], "N": [2.8, 2.8, 2.8, 2.8, 2.8, 2.8, 2.86]}, "guest's Bader charge, e": -0.51, "guest's Bader volume, Å³": 17.4, "guest's moment, μB": 0.0, "relaxation volume, Å³": 21.0, "atoms around the guest (x y z from it, Å)": "V 1.69 0.97 1.22; V 0.00 -1.95 1.22; V -1.69 0.97 1.22; V 1.51 0.87 -1.60; V 0.00 -1.74 -1.60; V -1.51 0.87 -1.60; N 2.79 0.02 -0.20; N 1.38 -2.43 -0.20; N 1.41 2.41 -0.20; N -1.38 -2.43 -0.20; N -1.42 2.41 -0.20; N -2.79 0.02 -0.20; N 0.00 0.00 -2.86; V 2.74 -1.58 1.13; V 0.00 3.16 1.13; V -2.74 -1.58 1.13"}, "the highest saddle, in r²SCAN": {"on a hop in which": "an atom of N moves 2.66 Å", "that atom's nearest atoms' distances, Å": {"V": [1.88, 1.88, 2.15, 2.15, 2.24, 2.24], "N": [2.13]}, "guest's nearest atoms' distances, Å": {"V": [2.29, 2.29, 2.31, 2.31, 2.34, 2.34], "N": [2.71, 2.71, 2.72, 2.73, 2.84, 2.85, 2.87]}, "guest's Bader charge, e": -0.48, "guest's Bader volume, Å³": 16.7, "guest's moment, μB": 0.01, "relaxation volume, Å³": 23.4, "atoms around the guest (x y z from it, Å)": "V 1.41 0.97 -1.52; V 1.41 0.97 1.52; V -0.16 -1.80 1.44; V -0.16 -1.80 -1.44; V -1.64 0.88 1.42; V -1.64 0.88 -1.42; N -0.15 0.01 2.71; N -0.15 0.01 -2.71; N 1.27 2.40 0.00; N 1.22 -2.45 0.00; N -1.53 2.40 0.00; N -1.53 -2.41 0.00; N -2.87 0.04 0.00; V 2.52 -1.63 -1.36; V 2.52 -1.63 1.36; V -0.15 3.18 1.32; V -0.15 3.18 -1.32"}, "path": {"about": "Energies here are r²SCAN's with the quicker settings, over form A, which is the lowest with the final ones. These hops can be repeated without end, and each round advances the guest by 2.36 Å along [2 1 0] on average.", "forms": {"A": {"energy, eV": 0.0, "form": "The guest is on a site of N, 0.19 Å from its centre. Empty site: N (2.4 Å from the guest)."}, "B": {"energy, eV": 0.51, "form": "The guest is on a site of N, 0.11 Å from its centre. Empty site: N (2.6 Å from the guest)."}, "C": {"energy, eV": 0.91, "form": "The guest is on a site of N, 0.0 Å from its centre. Empty site: N (4.7 Å from the guest)."}, "D": {"energy, eV": 0.73, "form": "The guest is on a site of N, 0.01 Å from its centre. Empty site: N (4.7 Å from the guest)."}}, "hops": [{"from": "B", "to": "C", "in which": "an atom of N moves 2.66 Å", "top, eV": 4.39}, {"from": "C", "to": "B", "in which": "an atom of N moves 2.66 Å", "top, eV": 4.39}, {"from": "B", "to": "D", "in which": "an atom of N moves 2.63 Å", "top, eV": 4.01}, {"from": "D", "to": "B", "in which": "an atom of N moves 2.63 Å", "top, eV": 4.01}, {"from": "B", "to": "B", "in which": "the guest moves 2.51 Å", "top, eV": 3.18}]}, "notes_on_the_results": {"doubts": ["The final run for the highest saddle fell 0.12 eV into another electronic or magnetic state, and the atoms weren't relaxed again.", "The final run for another saddle fell 0.05 eV into another electronic or magnetic state, and the atoms weren't relaxed again.", "A host atom's hop limits the path, and atoms can take wrong sites well under its top. Cycles with two host atoms on wrong sites weren't tried, so the barrier is an upper bound."]}, "run_times": ["r²SCAN relaxation of the perfect supercell, in our DFT code (128 atoms): 50 s on 16 vCPUs (AMD EPYC).", "r²SCAN single points at the full cutoff, on the fine mesh with a search for lower electronic states, and on the coarse mesh, in our DFT code, 2 runs (127 to 128 atoms): 336 to 379 s each on 32 vCPUs (AMD EPYC).", "single points in PBEsol, RPBE, optB86b-vdW, in our DFT code, 2 runs (127 to 128 atoms): 97 to 106 s each on 8 vCPUs (AMD EPYC).", "relaxations of a reference crystal or molecule in each functional, in our DFT code, 8 runs (1 to 6 atoms): 8 to 54 s each on 8 vCPUs (AMD EPYC).", "a search for forms and paths with the learned potential PET-OMat-S 1.0, which only proposes structures (127 atoms): 460 s on 8 vCPUs (AMD EPYC).", "a stretch of the search for the lowest path, which is many r²SCAN relaxations and elastic bands, in our DFT code (127 atoms): 110 s on one H100.", "r²SCAN single points at the full cutoff, on the fine mesh with a search for lower electronic states, and on the coarse mesh, in our DFT code, 5 runs (127 to 128 atoms): 33 to 77 s each on one H100.", "single points in PBEsol, RPBE, optB86b-vdW, in our DFT code, 2 runs (127 to 128 atoms): 12 to 83 s each on one H100.", "a search for single sites' forms with the learned potential PET-OMat-S 1.0, which only proposes structures, 2 runs (127 to 128 atoms): 49 to 530 s each on 4 vCPUs (AMD EPYC, Intel Xeon).", "r²SCAN relaxations of one site, in our DFT code, 2 runs (127 to 128 atoms): 49 to 109 s each on 8 vCPUs (AMD EPYC, AMD EPYC 9755)."]}